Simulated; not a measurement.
{"formula": "Li2Pd4HgPb", "space_group": "R-3m", "property": "band gap", "method": {"name": "HSE06, without phonons or spin–orbit coupling", "program": "dft", "known_error": "In our tests HSE06 closed several narrow gaps, of up to 0.3 eV, and an optical one of 0.75 eV. A zero can also be false where the real crystal has a lower symmetry."}, "structure": {"cell": {"a": 4.509, "c": 22.079}, "sites": [["Li", "6c", 0, 0, 0.2532], ["Pd", "6c", 0, 0, 0.1249], ["Pd", "6c", 0, 0, 0.3757], ["Hg", "3a", 0, 0, 0], ["Pb", "3b", 0, 0, 0.5]], "relaxed_in": "r²SCAN", "starting_structure": "a calculated one from the Alexandria database"}, "values": {"band_gap_eV": 0.0, "band_gap_with_spin_orbit_eV": null}, "ground_state": {"method": "r²SCAN", "program": "dft", "energy_above_hull_meV_per_atom": 17, "band_gap_eV": 0.0, "band_gap_with_spin_orbit_eV": 0.0, "magnetic_order": "none"}, "notes_on_the_results": {"notes": ["HSE06 with spin–orbit coupling wasn't run, since so plain a metal would have no gap with it either."]}, "run_times": {"this_property": ["HSE06 single point with band energies (8 atoms, 108 k-points, bands at 3 k-points): 28 s on 16 vCPUs (Intel Xeon)."]}}